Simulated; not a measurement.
{"formula": "YPS", "space_group": "P4/nmm", "property": "band gap", "method": {"name": "HSE06, without phonons or spin–orbit coupling", "program": "dft", "known_error": "In our tests HSE06 closed several narrow gaps, of up to 0.3 eV, and an optical one of 0.75 eV. A zero can also be false where the real crystal has a lower symmetry."}, "notes": ["The calculation keeps the crystal's symmetry, so it could miss a gap that needs orbitals or charges to order, or atoms to pair."], "caution": "The crystal's structure or ground state is in some doubt; see the notes after the results.", "values": {"band_gap_eV": 0.0}, "structure": {"origin_choice": 2, "cell": {"a": 3.702, "c": 8.498}, "sites": [["Y", "2c", 0.25, 0.25, 0.2808], ["P", "2a", 0.75, 0.25, 0], ["S", "2c", 0.25, 0.25, 0.6259]], "relaxed_in": "r²SCAN", "starting_structure": "a calculated one from the Alexandria database"}, "ground_state": {"method": "r²SCAN", "program": "dft", "energy_above_hull_meV_per_atom": 62, "band_gap_eV": 0.0, "magnetic_order": "none"}, "notes_on_the_results": {"notes": ["The valence and conduction bands overlap, by at least 0.29 eV.", "The remaining notes are on the crystal's structure and ground state.", "The crystal lies 62 meV per atom above another structure of this formula, one from the Materials Project in space group Pnma."]}, "run_times": {"this_property": ["HSE06 single point with band energies (6 atoms, 128 k-points, bands at 9 k-points): 10 s on 16 vCPUs (Intel Xeon)."]}}